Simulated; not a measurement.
{"property": "capture of carriers at a defect's level", "host": "α-Al₂O₃", "formula": "Al2O3", "space_group": "R-3c", "defect": "Sn on a site of Al", "symbol": "Sn_Al", "level": "(0/-1)", "series": ["Capture at the levels of Sn_Al in α-Al₂O₃", "Capture at the (0/-1) level of Sn_Al in α-Al₂O₃, alone and with a neighbouring defect", "Capture at the (0/-1) level of defects on a site of Al in α-Al₂O₃", "Capture at the (0/-1) level of Sn on a cation's site, in several hosts"], "method": "Every value is calculated by DFT, and not measured, in our plane-wave PAW DFT code. Each is under its method's name: the screened hybrid HSE06; DD-r²SCAN, which is r²SCAN with a share of 1/ε∞ = 0.322 of unscreened exact exchange; the middle-range hybrid HISS; or plain r²SCAN, whose gap is too narrow. The cell has 190 sites, on r²SCAN's lattice, with one mean-value k-point and smooth cutoffs centred on 510 eV (HSE06 and HISS) and 540 eV (DD-r²SCAN and r²SCAN). Each charge's start came from a search of many sites, shapes and spins in r²SCAN and HSE06, on an earlier build. HSE06 relaxed those starts. To find two states that a downhill path joins, one charge's structure is then given the other charge and relaxed. Each method relaxed both states at those spins, and followed each along the line through the minima, with closed shells kept unpolarised. Lower electronic states were searched for at both minima's structures, and not at the other points. The points take a looser SCF tolerance than the default, which moved a test's energy by under 0.2 meV. Where the carrier leaves its orbital on the defect, the difference of the two curves is extended as a straight line. Levels have Kumagai and Oba's correction (Phys. Rev. B 89, 195205), and count from that method's own band edges. The ions beyond the cell are added, as a second vibration that a point charge displaces, to the relaxation energies, Huang–Rhys factors, light, barriers and cross-sections. Cross-sections follow Alkauskas, Yan and Van de Walle (Phys. Rev. B 90, 075202), on each method's anharmonic curves. All take HSE06's electron–phonon coupling with the bands within 26 meV of the edge, uncorrected for the cell's charge, and a point charge's Sommerfeld factor at HSE06's harmonic mean mass. That analysis is by our own code. There is no spin–orbit coupling, dispersion term, vibrational entropy or narrowing of the gap by vibrations.", "lab_check": {"result": "This kind missed most of the marks that were set before it was compared with measurements. Only its levels passed. The figures are HSE06's, mostly for Si, Ge and GaN, and no gate oxide or silicon nitride was checked.", "levels": "Passed in HSE06 and DD-r²SCAN, and missed in the other two. 55 of 57 were found, and missed by 0.13 eV on average (10% of the gap), and by up to 0.67. DD-r²SCAN's missed by 0.13, HISS's by 0.18 and r²SCAN's by 0.28. Differences within a host missed by 0.14 eV, which is 90% of their mean size, though those over 0.2 eV had the right sign in 93% of pairs. The only three in oxides (Ga₂O₃ and ZnO) were all about 0.4 eV too shallow (34 to 71% of their depth). HSE06's gaps of GaN and AlN are 8% too narrow, and the other hybrids' 5 to 16% too wide. Oxides' gaps may be further off.", "relaxation_energies": "Missed. 20 were too large by 0.17 eV on average (53% of the measured mean), as an offset and not a factor, and the other hybrids' were larger still. In GaN about 0.07 eV of that comes from how the measured ones are defined. Changes within a host were good to 28%, and those over 0.1 eV had the right sign in 96% of pairs. Ten phonon energies were 37% too low, largely as they leave out the ions beyond the cell.", "light": "Missed. All 16 energies were too low, by 0.45 eV on average (17%; DD-r²SCAN's missed by 12% and HISS's by 11%) and by up to 1.3 in ZnO, though changes over 0.2 eV within a host all had the right sign. Ten widths in GaN were within 11% on average, but their order was unreliable.", "cross_sections": "Missed badly. 30 of 44 got a value. The 16 that release under three times their relaxation energy were off by a median factor of 10, and by up to 10⁵. The other 14 were off by a median factor of about 6,000, and by up to 10¹⁰ or more, nearly all too low, as were all 7 at attractive centres.", "barriers": "Missed. The cross-sections' own had a value for only 11, which missed by 0.02 eV on average, or as much as their size. Of the 16 classical barriers on the curves, 8 were under 0.1 eV, and the rest were 0.12 to 2.3 eV. So a high barrier or a small cross-section here doesn't show that the real capture is slow."}, "known_error": "A random sample, of 69 levels of 25 defects, was repeated in HSE06 in a cell about twice as large, at one k-point. In gaps over 2 eV the levels moved by 0.3% of the gap on average, the relaxation energies by 1.5% of their mean and the barriers by 5% of theirs. In narrower gaps those were 1.3%, 7% and 27%, the last mostly in a few cases. Cross-sections typically moved under twofold, but at worst by over 10⁵ (in Ge). By the later, fuller set of those repeats, about one in nine distances between the minima, and one in seven Huang–Rhys factors, moved by 10% or more. Searching 26 crossings in all coordinates changed their barriers by about 20% of their mean, and lowered 5 by over 0.1 eV. In a small cell, VASP's HSE06 repeated 172 sums of the two relaxation energies to 0.3% of their mean in the wider gaps, and to 0.5% in the narrower. In one more it ended in another electronic state, and was 55% higher. A barrier that rests on an extended curve is rough. Searching 61 defects again, with three times the random moves, found a lower state at 7 of their 183 stable charges (4%).", "definitions": "Q is the mass-weighted distance along the straight line from the higher charge's minimum (x = 0) to the lower's (x = 1). A charge's relaxation energy is its energy at the other's structure above its own minimum. Its phonon energy is from the cell's curvature along Q about that minimum, and its Huang–Rhys factor counts the phonons in its relaxation. A barrier on the curves is the least classical energy at which the two states meet, with the carrier at its band's edge. Tunnelling or a crossing off the line can make a real activation energy far lower, and a repulsive centre's field adds to it. Marcus's is (released − λ)²/4λ, for the mean relaxation energy λ, where the two are within twofold. A capture is inverted if it releases more than the final charge's relaxation energy. Light's energies are vertical ones, between the level and that band's edge. They're given where they lie in the gap and both charges keep the carrier on the defect, and don't show that it glows. A width is at half height, for a Gaussian. It takes one vibration along the line for all those in the cell, and so is narrower than they would give wherever soft and stiff ones both take part. A cross-section is for direct capture by many phonons alone, into one final structure, and is the coefficient over √(3kT/m), with the density-of-states mass. It leaves out capture through excited or hydrogen-like states, other vibrations, Auger capture and light, so a real one can be far larger. The carrier is taken to be in its band, though many oxides trap holes by themselves. A host's atom between the sites, with an empty site beside it, has sometimes just swung aside by about 1 Å, with its bonds whole. A small v is a vacancy.", "notes_with_values_in_HSE06_unless_they_name_another_method": ["Some of these results are doubtful; see the notes after them."], "band_gap_eV": {"HSE06": 8.11, "DD-r²SCAN": 10.15, "HISS": 9.45, "r²SCAN": 7.15}, "level_above_valence_band_eV": {"HSE06": 5.7, "DD-r²SCAN": 6.95, "HISS": 6.47, "r²SCAN": 4.98}, "distance_between_the_minima_u½Å": {"HSE06": 2.4, "DD-r²SCAN": 2.35, "HISS": 2.4, "r²SCAN": 2.33}, "longest_move_of_an_atom_Å": {"HSE06": 0.18, "DD-r²SCAN": 0.17, "HISS": 0.18, "r²SCAN": 0.17}, "part_of_each_relaxation_energy_from_ions_beyond_the_cell_eV": 0.39, "states": [{"charge": 0, "net_spin_μB": 1, "structure_in_HSE06": "One Sn lies on a 6-fold site of Al, with 6 O at 2.07 to 2.21 Å.", "relaxation_energy_eV": {"HSE06": 1.51, "DD-r²SCAN": 1.62, "HISS": 1.64, "r²SCAN": 1.46}, "phonon_energy_meV": {"HSE06": 42, "DD-r²SCAN": 45, "HISS": 45, "r²SCAN": 42}, "Huang_Rhys_factor": {"HSE06": 30.0, "DD-r²SCAN": 31.0, "HISS": 32.0, "r²SCAN": 29.0}}, {"charge": -1, "net_spin_μB": 0, "structure_in_HSE06": "One Sn lies 0.42 Å from a 6-fold site of Al, with 6 O at 2.16 to 2.39 Å.", "relaxation_energy_eV": {"HSE06": 1.56, "DD-r²SCAN": 1.68, "HISS": 1.72, "r²SCAN": 1.5}, "phonon_energy_meV": {"HSE06": 40, "DD-r²SCAN": 43, "HISS": 43, "r²SCAN": 41}, "Huang_Rhys_factor": {"HSE06": 33.0, "DD-r²SCAN": 34.0, "HISS": 35.0, "r²SCAN": 31.0}}], "electron_capture": {"reaction": "Sn_Al(0) + e⁻ → Sn_Al(-1)", "centre": "neutral", "energy_released_eV": {"HSE06": 2.41, "DD-r²SCAN": 3.2, "HISS": 2.98, "r²SCAN": 2.17}, "barrier_on_the_curves_eV": {"r²SCAN": 0.09}, "Marcus's_barrier_eV": {"HSE06": 0.12, "DD-r²SCAN": 0.36, "HISS": 0.25, "r²SCAN": 0.08}, "emitted_light_eV": {"HSE06": 0.85, "DD-r²SCAN": 1.52, "HISS": 1.26, "r²SCAN": 0.68}, "its_width_at_0_K_eV": {"DD-r²SCAN": 0.74, "HISS": 0.75}, "absorbed_light_that_frees_the_carrier_eV": {"HSE06": 3.93, "DD-r²SCAN": 4.82, "HISS": 4.62, "r²SCAN": 3.64}, "direct_multiphonon_cross_section_at_300_K_cm²": {"HSE06": 4.5e-15, "DD-r²SCAN": 3.8e-17, "HISS": 3.9e-16, "r²SCAN": 1e-14}, "its_range_among_the_hybrids_in_decades": 2.1, "in_HSE06": {"coupling_eV_per_u½Å": 0.11, "coupling_taken_at": "Sn_Al(-1)", "Sommerfeld_factor_at_300_K": 1.0, "coefficient_at_300_K_cm³_per_s": 8.6e-08, "cross_section_cm²": {"150 K": 4.1e-15, "450 K": 5.8e-15}, "its_activation_energy_near_300_K_eV": 0.01}}, "hole_capture": {"reaction": "Sn_Al(-1) + h⁺ → Sn_Al(0)", "centre": "attractive", "energy_released_eV": {"HSE06": 5.7, "DD-r²SCAN": 6.95, "HISS": 6.47, "r²SCAN": 4.98}, "barrier_on_the_curves_eV": {"HSE06": "over 2.5", "DD-r²SCAN": "over 2.5", "HISS": "over 2.5", "r²SCAN": "over 2.5"}, "Marcus's_barrier_eV": {"HSE06": "over 2.5", "DD-r²SCAN": "over 2.5", "HISS": "over 2.5", "r²SCAN": 2.07}, "emitted_light_eV": {"HSE06": 4.19, "DD-r²SCAN": 5.33, "HISS": 4.82, "r²SCAN": 3.51}, "its_width_at_0_K_eV": {"HSE06": 0.68, "DD-r²SCAN": 0.71, "HISS": 0.71, "r²SCAN": 0.67}, "absorbed_light_that_frees_the_carrier_eV": {"HSE06": 7.27, "DD-r²SCAN": 8.63, "HISS": 8.19, "r²SCAN": 6.47}, "doubts_on_the_cross_section": "In HSE06 the capture releases over three times its relaxation energy, where one vibration gives far too little, and other routes usually take over. An attractive centre often captures much faster through its hydrogen-like states.", "direct_multiphonon_cross_section_at_300_K_cm²": {"HSE06": "under 1e-24", "DD-r²SCAN": "under 1e-24", "HISS": "under 1e-24", "r²SCAN": "under 1e-24"}, "in_HSE06": {"coupling_eV_per_u½Å": 0.013, "coupling_taken_at": "Sn_Al(0)", "Sommerfeld_factor_at_300_K": 15.0}}, "agreement_between_methods": {"the_level_lies": {"in the gap's upper half": "HSE06, DD-r²SCAN, HISS and r²SCAN"}, "the_lower_barrier_on_the_curves_is": {"the electron's": "HSE06, DD-r²SCAN, HISS and r²SCAN"}, "the_electron's_capture_is": {"inverted": "HSE06, DD-r²SCAN, HISS and r²SCAN"}, "the_hole's_capture_is": {"inverted": "HSE06, DD-r²SCAN, HISS and r²SCAN"}, "range_of_λ_among_the_hybrids_as_percent_of_its_mean": 9}, "atoms_in_HSE06": {"orbital_that_takes_the_carrier": "By Löwdin's projections at x = 0.5 and one k-point, which can make like atoms differ, it has 46% on Sn1 (mostly s), 11% on O2 (mostly p), 11% on O1 (mostly p) and 11% on O3 (mostly p), and 1% on the half of the atoms that is furthest from the defect.", "bonds_and_near_distances_that_change_most_Å_from_0_to_-1": ["O4–Sn1 2.213 → 2.393", "O5–Sn1 2.213 → 2.392", "O6–Sn1 2.214 → 2.392", "O1–Sn1 2.066 → 2.156", "O2–Sn1 2.066 → 2.156", "O3–Sn1 2.066 → 2.156"], "columns": "atom | place at x = 0, in Å from the defect's middle | move to x = 1, in Å | moments at x = 0 and 1, in μB | Bader charges likewise", "nearest_atoms": ["Sn1 | 0.00 0.00 0.00 | 0.00 0.00 0.18 | 0.38 0.00 | 2.04 1.51", "O1 | -0.89 1.76 0.62 | -0.07 0.12 -0.01 | 0.12 0.00 | -1.62 -1.68", "O2 | -1.08 -1.65 0.62 | -0.07 -0.12 -0.01 | 0.12 0.00 | -1.62 -1.68", "O3 | 1.97 -0.11 0.62 | 0.14 -0.01 -0.01 | 0.12 0.00 | -1.62 -1.68", "O4 | -1.51 -0.04 -1.61 | -0.03 -0.01 -0.04 | 0.03 0.00 | -1.65 -1.68", "O5 | 0.72 1.33 -1.61 | 0.01 0.02 -0.04 | 0.03 0.00 | -1.65 -1.68", "O6 | 0.79 -1.29 -1.61 | 0.02 -0.02 -0.04 | 0.03 0.00 | -1.65 -1.68"]}, "curves_in_HSE06": {"columns": "x | Q in u½Å | the cell's energy in eV above its own minimum, of Sn_Al(0) | of Sn_Al(-1). Brackets mark a point that the curve leaves out, as one charge's electrons are changing their state there or before it, and a dash one that wasn't obtained.", "points": ["-1.47 | -3.52 | 2.435 | –", "-1.05 | -2.52 | 1.381 | (4.132)", "-0.69 | -1.66 | 0.604 | (3.110)", "-0.34 | -0.82 | 0.147 | 2.075", "0.00 | 0.00 | 0.000 | 1.168", "0.25 | 0.60 | 0.074 | 0.656", "0.50 | 1.20 | 0.292 | 0.289", "0.75 | 1.80 | 0.644 | 0.072", "1.00 | 2.40 | 1.119 | 0.000", "1.35 | 3.24 | 1.970 | 0.134", "1.74 | 4.18 | 3.155 | 0.589", "2.16 | 5.18 | 4.632 | 1.387", "2.61 | 6.26 | 6.450 | 2.583"]}, "host_crystal": {"primitive_cell_Å": ["-4.7596 0.0000 0.0000", "2.3798 -4.1219 0.0000", "-2.3798 1.3740 4.3321"], "supercell_matrix": [[-2, -3, -1], [0, 2, -1], [3, 0, -1]], "nearest_image_Å": 12.7, "means_over_directions_in_r²SCAN": {"optical_permittivity": 3.1, "static_permittivity": 10.1, "mean_longitudinal_optical_phonon_meV": 108}, "masses_of_one_band_and_valley_in_HSE06": {"electron": {"density_of_states": 0.38, "harmonic_mean": 0.38}, "hole": {"density_of_states": 2.1, "harmonic_mean": 0.9}}}, "notes_on_the_results": {"notes_with_values_in_HSE06_unless_they_name_another_method": ["Sn_Al(0) is never the lowest charge (a negative U), by at least 0.13 eV: +1 and -1 are equal at 5.83 eV from the valence band's edge."]}, "run_times": ["HSE06 relaxation and search for lower electronic states in our DFT code, 3 runs (190 atoms): 17 to 43 s each on one H100.", "HSE06 in our DFT code: both charges' relaxations, the points of both curves, and the searches for lower electronic states (190 atoms): 132 s on one H100.", "HSE06 relaxation of the perfect supercell, and band edges in the primitive cell, in our DFT code (190 atoms): 22 s on one H200.", "HSE06 electron–phonon couplings with the band edges in our DFT code (190 atoms): 110 s on one H100.", "DD-r²SCAN in our DFT code: both charges' relaxations, the points of both curves, and the searches for lower electronic states (190 atoms): 222 s on one H100.", "DD-r²SCAN relaxation of the perfect supercell, and band edges in the primitive cell, in our DFT code (190 atoms): 14 s on one H200.", "HISS in our DFT code: both charges' relaxations, the points of both curves, and the searches for lower electronic states (190 atoms): 247 s on one H100.", "HISS relaxation of the perfect supercell, and band edges in the primitive cell, in our DFT code (190 atoms): 28 s on one H200.", "r²SCAN in our DFT code: both charges' relaxations, the points of both curves, and the searches for lower electronic states (190 atoms): 532 s on 32 vCPUs (AMD EPYC 9755).", "r²SCAN relaxation of the perfect supercell, and band edges in the primitive cell, in our DFT code (190 atoms): 12 s on 32 vCPUs (AMD EPYC)."]}